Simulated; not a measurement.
{"formula": "C11H10ClN3O", "space_group": "P-1", "property": "Bader charges", "method": {"name": "r²SCAN+rVV10, with Bader's analysis of the density", "program": "our DFT code", "known_error": "In our tests on over 100 crystals, our DFT code's and VASP's mean charges of an element differed by 0.01 e in the median, and by about 0.3 e at most, in perchlorates, where our DFT code's match a calculation with all the electrons."}, "notes": ["Sites are numbered by element in the order of the structure's list, and are given only where an element's atoms differ by 0.05 e or more.", "A Bader charge is not an oxidation state: in a salt it's usually smaller, and in an alloy it also counts how the atoms share the space.", "Our own script averages the atoms' charges, and gives any maximum of the density on a bond between two like atoms of a non-metal or metalloid to those atoms.", "The remaining notes are on the crystal's structure and ground state.", "In a crystal of molecules, the gap in r²SCAN+rVV10 was typically 35 to 45% narrower than by G₀W₀ in our tests."], "values": {"mean_charges_e": {"C": 0.21, "H": 0.08, "O": -1.2, "N": -0.55, "Cl": -0.24}, "charges_of_unlike_sites_e": {"C1": 0.44, "C2": 0.44, "C3": 1.04, "C4": 0.01, "C5": 0.02, "C6": -0.08, "C7": 0.0, "C8": 0.04, "C9": 0.33, "C10": 0.01, "C11": 0.03, "N1": -0.62, "N2": -0.1, "N3": -0.94}, "mean_basin_volumes_Å3": {"C": 9.7, "H": 6.0, "O": 18.1, "N": 12.3, "Cl": 29.7}}, "structure": {"cell": {"a": 5.359, "b": 6.518, "c": 14.823, "alpha": 85.07, "beta": 79.57, "gamma": 89.37}, "sites": [["C", "2i", -0.0053, 0.125, 0.3429], ["C", "2i", 0.1534, 0.7014, 0.6689], ["C", "2i", 0.1766, 0.0854, 0.4052], ["C", "2i", 0.2103, 0.5208, 0.615], ["C", "2i", 0.2757, 0.4387, 0.1123], ["C", "2i", 0.324, 0.8889, 0.3977], ["C", "2i", 0.3402, 0.3956, 0.8111], ["C", "2i", 0.337, 0.647, 0.0966], ["C", "2i", 0.4016, 0.6038, 0.7942], ["C", "2i", 0.408, 0.3128, 0.1673], ["C", "2i", 0.4725, 0.2693, 0.8659], ["H", "2i", 0.1046, 0.3839, 0.6483], ["H", "2i", 0.1292, 0.3752, 0.0811], ["H", "2i", 0.1593, 0.553, 0.5476], ["H", "2i", 0.1861, 0.3308, 0.7845], ["H", "2i", 0.1931, 0.7581, 0.4136], ["H", "2i", 0.3644, 0.1502, 0.1797], ["H", "2i", 0.412, 0.4842, 0.6068], ["H", "2i", 0.4226, 0.8788, 0.3269], ["H", "2i", 0.4207, 0.1086, 0.8807], ["H", "2i", 0.4593, 0.8801, 0.4446], ["O", "2i", 0.2104, 0.2118, 0.4585], ["N", "2i", 0.0304, 0.0041, 0.7227], ["N", "2i", 0.1785, 0.9222, 0.7752], ["N", "2i", 0.2558, 0.7362, 0.7432], ["Cl", "2i", 0.177, 0.8068, 0.0269]], "relaxed_in": "r²SCAN+rVV10", "starting_structure": "a measured one from the Crystallography Open Database"}, "ground_state": {"method": "r²SCAN+rVV10", "program": "our DFT code", "energy_above_hull_meV_per_atom": 303, "magnetic_order": "none"}, "notes_on_the_results": {"notes": ["The remaining notes are on the crystal's structure and ground state.", "Its volume ends 6% smaller than in the measured structure from which it began. The calculation leaves out thermal and zero-point expansion."]}, "run_times": {"this_property": ["Our DFT code, r²SCAN+rVV10 single point with Bader charges (52 atoms, 80 k-points): 29 s on 16 vCPUs (AMD EPYC)."]}}